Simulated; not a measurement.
{"formula": "La3Cu4Sn4", "space_group": "Immm", "property": "orbital make-up of the electronic states", "method": {"name": "r²SCAN, with Löwdin's projections of the states", "program": "our DFT code", "known_error": "In our tests on 61 crystals, our DFT code and VASP agreed within 0.05 eV on a centre and 1 point on a share nine times in ten, but another choice of orbitals often changes a share by 10 to 60% of itself, and typically moves a centre by 0.1 eV, or by 0.3 for an early metal's d and 0.7 for a metal's p."}, "notes": ["Our DFT code projects the states on free atoms' orbitals, made orthogonal by Löwdin's method, and our own script averages over energy, so counts and shares are approximate.", "A shell's centre is the mean energy of the middle 80% of its filled states, over all its element's atoms, and its marks are the means around their 10% and 90% points. Its count includes its share of the bonds, so a formally empty shell has one too.", "Energies are from the Fermi level, and states are counted down to −12 eV, or −17 for La 5d, Sn 5s and Sn 5p. A shell may have gaps between its marks, so its centre is a mean and needn't be a level. Weight in a distant band can pull a mark far out, and the centre too.", "Densities of states are of both spins, and are converged to about 5%, except beside narrow peaks and in dips. Those at the Fermi level are averaged over about 0.1 eV, so beside a steep edge they take in its tail.", "The rest of the states lies in shells that aren't named, such as most elements' outer s, or in no orbital, as between the atoms. Most metals' empty p shells aren't projected on, so their neighbours' counts and shares take in part of that weight.", "The d shell of La is wide enough to take in part of the neighbours' states, so its weight in the filled states and at the Fermi level can be too high.", "The f shell of La is empty in the free atom, so its count is mixed in from other states, and its weight in the filled states and at the Fermi level depends much on the projection.", "These states are calculated without spin–orbit coupling, which would split Sn 5p."], "structure": {"cell": {"a": 4.66, "b": 7.077, "c": 15.28}, "sites": [["La", "2a", 0, 0, 0], ["La", "4j", 0.5, 0, 0.3641], ["Cu", "8l", 0, 0.3218, 0.3351], ["Sn", "4h", 0, 0.1975, 0.5], ["Sn", "4i", 0, 0, 0.2166]], "relaxed_in": "r²SCAN", "starting_structure": "a calculated one from the Alexandria database"}, "values": {"filled_shells": {"La 5d": {"electrons_per_atom": 2.3, "centre_eV": -2.16, "lower_mark_eV": -6.6, "upper_mark_eV": -0.4}, "La 4f": {"electrons_per_atom": 0.2, "centre_eV": -1.52, "lower_mark_eV": -4.3, "upper_mark_eV": -0.3}, "Cu 3d": {"electrons_per_atom": 9.7, "centre_eV": -2.77, "lower_mark_eV": -3.4, "upper_mark_eV": -1.9}, "Sn 5s": {"electrons_per_atom": 1.4, "centre_eV": -7.37, "lower_mark_eV": -8.6, "upper_mark_eV": -3.6}, "Sn 5p": {"electrons_per_atom": 3.1, "centre_eV": -2.16, "lower_mark_eV": -4.7, "upper_mark_eV": -0.6}}, "states_at_the_fermi_level_per_eV_per_atom": 0.25, "mean_states_per_eV_per_atom_in_ranges_from_the_fermi_level": {"−1.5 to 0 eV": 0.7, "−0.3 to 0 eV": 0.35, "0 to 0.3 eV": 0.17, "0 to 1.5 eV": 0.32}, "shares_at_the_fermi_level_percent": {"La 5d": 41, "Sn 5p": 34, "Cu 3d": 12, "La 4f": 5, "Sn 5s": 1, "the rest": 6}, "states_at_the_fermi_level_per_eV_per_atom_of_its_element": {"La 5d": 0.38, "La 4f": 0.047, "Cu 3d": 0.083, "Sn 5s": 0.01, "Sn 5p": 0.23}}, "ground_state": {"method": "r²SCAN", "program": "our DFT code", "energy_above_hull_meV_per_atom": 7, "magnetic_order": "none"}, "notes_on_the_results": {"notes": ["Within 1.5 eV of the Fermi level the density of states, per eV and atom and averaged over about 0.1 eV, is highest (1.07) at −0.75 eV. Within 1.5 eV of the Fermi level it is lowest (0.14) at +0.25 eV."]}, "run_times": {"this_property": ["Our DFT code, r²SCAN single point with density of states (11 atoms, 8×8×8 k-mesh, 15×15×15 k-mesh for the density of states): 69 s on 16 vCPUs (AMD EPYC)."]}}